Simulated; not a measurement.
{"formula": "K2Mg3GeAs4", "space_group": "C222", "property": "refractive index and optical absorption", "method": {"name": "r²SCAN+rVV10 by independent particles, moved to HSE06's gap, without excitons, local fields, phonons or spin–orbit coupling", "program": "dft", "known_error": "In our tests on 54 crystals with direct gaps over 1.2 eV, it missed the refractive index measured below the gap by 3% on average, while Abbe numbers were about a quarter too high, and absorption near the edge was often only half the measured."}, "notes": ["The onsets share the error of HSE06's gap. In our tests on 150 semiconductors to which it gave 1 to 4 eV, HSE06 missed the measured gap by 0.3 eV on average, and was up to about 1 eV too narrow in ionic ones."], "caution": "The crystal's structure or ground state is in some doubt; see the notes after the results.", "values": {"refractive_index_at_long_wavelengths": 2.78, "electronic_permittivity": 7.74, "refractive_index_at_589_nm": 2.75, "refractive_index_at_589_nm_by_polarisation": {"along a": 2.84, "along b": 2.59, "along c": 2.82}, "birefringence_at_long_wavelengths": 0.043, "birefringence_at_589_nm": 0.243, "abbe_number": null, "onset_of_direct_absorption_at_1_per_μm_eV": 1.52, "onset_above_band_gap_eV": 0.41, "onset_of_direct_absorption_at_10_per_μm_eV": 1.83, "direct_absorption_at_589_nm_per_μm": 9.8, "efficiency_of_an_ideal_solar_cell_0.5_μm_thick_by_direct_absorption_percent": 21.2}, "structure": {"cell": {"a": 6.053, "b": 14.093, "c": 6.058}, "sites": [["K", "4k", 0.25, 0.25, 0.2609], ["Mg", "2a", 0, 0, 0], ["Mg", "2b", 0, 0.5, 0], ["Mg", "2c", 0.5, 0, 0.5], ["Ge", "2d", 0, 0, 0.5], ["As", "8l", 0.2332, 0.1077, 0.7337]], "relaxed_in": "r²SCAN+rVV10", "starting_structure": "a calculated one, made by putting other elements into a structure from the Materials Project or the Crystallography Open Database and relaxing it with the learned potential PET-OMat"}, "ground_state": {"method": "r²SCAN+rVV10", "program": "dft", "energy_above_hull_meV_per_atom": 37, "magnetic_order": "none"}, "notes_on_the_results": {"notes": ["Every transition is moved up by 0.34 eV, which makes the least direct gap 1.48 eV, as in HSE06. The band gap in HSE06 is 1.11 eV, and without phonons nothing is absorbed between the two.", "The transition across r²SCAN+rVV10's least direct gap, at Γ, is allowed: its Kane energy 2|p|²/m is 1.49 eV, as a mean over polarisations (2.1 along a, 0.00 along b and 2.4 along c). That is summed over the 2 transitions within about 0.03 eV of the lowest. Another strong transition lies only 0.04 eV higher, and isn't counted.", "The polarisations' onsets lie close together: their spread, from where one reaches 1 per μm to where all do, is 0.02 eV.", "Up to 8 eV, the mean ε₂, smoothed by 0.1 eV, has peaks of 3.7 at 1.9 eV and 16 at 4.7 eV.", "Light of 589 nm lies above the direct gap, so the index there is the real part of a complex one, which we haven't tested and which can change fast with the wavelength. The mean index doesn't rise from 656 nm to 486, where it is 3.16 and 2.99, so it has no Abbe number.", "Sunlight (AM1.5G) offers 44.0 mA/cm² above the band gap of 1.11 eV, of which a film 500 nm thick on a mirror, with no reflection at its front, absorbs 28.6 by direct transitions. With only the radiative loss of a perfect absorber with that gap, a film's efficiency would be 21.2%. With so indirect a gap a real film also absorbs with a phonon's help, as silicon does, and could be far more efficient.", "The remaining notes are on the crystal's structure and ground state.", "The crystal lies 37 meV per atom above another structure of this formula, one from our own calculations in space group P-1.", "At its size, the gap in r²SCAN+rVV10 is typically 20 to 40% too narrow, by our tests, and can be under half the real one."]}, "run_times": {"this_property": ["HSE06 single point with band energies (10 atoms, 72 k-points, bands at 5 k-points): 63 s on 16 vCPUs (Intel Xeon).", "r²SCAN+rVV10 single point with independent-particle optics (10 atoms, 144 k-points, 36-point k-mesh for the optics, 109 bands, k·p interpolation between the k-points): 99 s on 4 vCPUs (Intel Xeon).", "r²SCAN+rVV10 single point with independent-particle optics (10 atoms, 144 k-points, 1 k-point for the optics, 16 empty bands): 69 s on 4 vCPUs (Intel Xeon).", "Together these used 28 vCPU-minutes."]}}